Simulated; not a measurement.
{"formula": "VWCrMn", "space_group": "F-43m", "property": "relaxed structure and formation energy", "method": {"name": "r²SCAN", "program": "dft", "known_error": "On magnetic metals in our tests, it missed measured formation enthalpies by 0.08 eV per atom and volumes by 2% on average. Its competing phases and elements may have used any of our builds. Put on one zero, their energies agreed within 0.13 meV per atom in nine of ten, but about one magnetic run in fifty ended in another state."}, "notes": ["A learned potential took the relaxation's first steps, and DFT finished it. No distortion of lower symmetry was looked for, except any that an order of spins or orbitals brings, so the crystal may be unstable against one.", "The values with spin–orbit coupling rest on a further run, with no atom moved and the spins started along c. All the others leave it out.", "The hull is built from a list of measured and predicted phases of these elements, in the same method. Most of those were relaxed by a learned potential and then loosely by DFT, which in a few left the potential's cell as it was.", "In our tests the cohesive energies of 22 transition metals missed by 0.4 eV per atom on average, and a compound carries its elements' errors in proportion.", "The states at the Fermi level are averaged over about 0.1 eV.", "Our list of phases has no other structure of this formula, so none was compared.", "r²SCAN puts the magnetic metals Cr, Fe and Co too low in energy beside many of their compounds, so one that has been made can seem unstable, most of all where that element is among its competing phases. In our tests, the formation energies of CoSb, Co₂P, Zr₂Co, HfCo₂, FeGe, FeSi and Cr₃Si lay about 0.1 to 0.2 eV per atom above measured ones, but those of Pt's alloys with Cr or Fe (CrPt₃, FePt, FePt₃ and Fe₃Pt) lay about as far below.", "r²SCAN can give a metal moments that are too large, or that the real one lacks, and can choose the wrong order."], "structure": {"cell": {"a": 5.912}, "sites": [["V", "4a", 0, 0, 0], ["W", "4b", 0.5, 0.5, 0.5], ["Cr", "4c", 0.25, 0.25, 0.25], ["Mn", "4d", 0.75, 0.75, 0.75]], "relaxed_in": "r²SCAN", "before_relaxation": {"source": "a calculated one from the Alexandria database", "space_group": "F-43m", "cell": {"a": 5.917}, "sites": [["V", "4a", 0, 0, 0], ["W", "4b", 0.5, 0.5, 0.5], ["Cr", "4c", 0.25, 0.25, 0.25], ["Mn", "4d", 0.75, 0.75, 0.75]]}}, "values": {"formation_energy_eV_per_atom": 0.024, "energy_above_hull_meV_per_atom": 137, "cohesive_energy_eV_per_atom": 4.81, "band_gap_eV": 0.0, "states_at_fermi_level_per_eV_per_atom": 0.36, "unenhanced_sommerfeld_coefficient_mJ_per_K2_per_mol_of_atoms": 0.84, "density_g_per_cm3": 10.98, "volume_Å3_per_atom": 12.91, "magnetic_order": "ferrimagnetic", "kind_of_order_is_decided_in_this_method": true, "net_moment_μB_per_formula_unit": 0.29, "formation_energy_with_spin_orbit_eV_per_atom": 0.029, "band_gap_with_spin_orbit_eV": 0.0, "states_at_fermi_level_with_spin_orbit_per_eV_per_atom": 0.36, "dimensions_of_bonding": 3, "is_polar": false, "nearest_neighbours_Å": {"V–Cr": 2.56, "V–Mn": 2.56, "W–Cr": 2.56}, "neighbours": {"V": "4 Cr at 2.56 Å, 4 Mn at 2.56 Å and 6 W at 2.96 Å", "W": "4 Cr at 2.56 Å, 4 Mn at 2.56 Å and 6 V at 2.96 Å", "Cr": "4 V at 2.56 Å, 4 W at 2.56 Å and 6 Mn at 2.96 Å", "Mn": "4 V at 2.56 Å, 4 W at 2.56 Å and 6 Cr at 2.96 Å"}, "lowest_mixture_of_other_formulas": [{"formula": "VMn", "space_group": "Pm-3m", "share_of_atoms": 0.357, "formation_energy_eV_per_atom": -0.224, "structure_is_from": "the Materials Project"}, {"formula": "VW7", "space_group": "P4/mmm", "share_of_atoms": 0.286, "formation_energy_eV_per_atom": -0.056, "structure_is_from": "OQMD"}, {"formula": "Cr", "share_of_atoms": 0.25}, {"formula": "VMn2", "space_group": "I4/mmm", "share_of_atoms": 0.107, "formation_energy_eV_per_atom": -0.161, "structure_is_by_analogy": true}], "energy_above_that_mixture_meV_per_atom": 137}, "notes_on_the_results": {"notes": ["The formation energy is relative to bcc V, bcc W, antiferromagnetic bcc Cr and antiferromagnetic δ-Mn (lower in r²SCAN than its usual form)."]}, "run_times": {"relaxation_and_ground_state": ["The learned potential PET-OMat, first guess at the structure, which DFT may not use (4 atoms): 12 s on 4 vCPUs (AMD EPYC).", "r²SCAN single point, 4 runs (spin-polarised): from 11 s (4 atoms, 6×6×6 k-mesh) to 53 s (8 atoms, 432 k-points, light settings) on 4 vCPUs, summing to 2.1 min.", "r²SCAN relaxation, 2 runs (4 atoms, 9×9×9 k-mesh, spin-polarised): 13 s (8 steps) and 14 s (6 steps) on 4 vCPUs.", "r²SCAN relaxation, 2 runs (4 atoms, 16×16×16 k-mesh, spin-polarised, 5 steps): 12 to 16 s each on 16 vCPUs (AMD EPYC).", "r²SCAN single point, 15 runs (light settings): from 5 s (4 atoms, 9×9×9 k-mesh) to 31 s (8 atoms, 256 k-points, spin-polarised) on 4 vCPUs, summing to 2.9 min.", "r²SCAN single point with band energies (4 atoms, 16×16×16 k-mesh, bands at 145 k-points, spin-polarised): 16 s on 4 vCPUs (AMD EPYC).", "r²SCAN single point with density of states (4 atoms, 14×14×14 k-mesh, spin-polarised): 17 s on 4 vCPUs (AMD EPYC).", "r²SCAN+SOC single point with density of states (4 atoms, 14×14×14 k-mesh): 39 s on 16 vCPUs (AMD EPYC).", "Together these used 43 vCPU-minutes."]}}